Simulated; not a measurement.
{"material": "Au/Co", "family": "boundaries between two metals", "design": {"metal": "Au", "partner": "Co"}, "subject": "The boundary between the closest-packed planes of two metals", "method": "The DFT code: r²SCAN with PAW at 420 eV and Gaussian smearing of 0.2 eV, extrapolated to none, with Fe, Co and Ni ferromagnetic. A periodic stack has five closest-packed layers of each metal, in the smallest cell of any rotation that matches within 3%, or else 5%. The learned potential PET-OMat picks the best of 16 translations and sets the stack's period, and DFT then relaxes the atoms. Co is fcc. The clean faces are slabs of eight layers.", "check_against_measurements": {"summary": "Seven pairs were compared with values from hot multilayers and particles: Ag/Ni (0.76 J/m² for epitaxial layers, Josell 1993, or 0.44, Lewis 2000, while ours is turned by 30°), Ag/Co and Ag/Fe (An 2002 and 2003), Al/Pb (Shi 2002), Cu/Co (Watanabe 2008), Cu/Fe (0.52 to 3.3, Monzen 2002 and others) and Cu/Mo (only the geometric mean of an estimate of 0.5 to 2.0, Yeom 2024). The change between two pairs was 0.19 J/m² off, against 0.51 for predicting no change, but for the two pairs that were measured lowest, ours were 4.0 and 2.1 times the values for the same planes. No pair with Au or an hcp metal was checked, and nor was the work of separation.", "properties": {"energy of the boundary between the two metals": {"bar": "missed, with an error of 0.58 in the logarithm of the ratio between two pairs, against a bar of 0.45 and 1.07 for predicting no change, though it met an easier bar of 0.30 J/m² in their difference", "least_change_taken_as_resolved": "0.3 J/m²"}}}, "limits": "The boundary is abrupt, clean and at 0 K, and whether the two metals would mix or react there isn't tested. Its rotation is the one that gives a small cell, which needn't be the lowest in energy, and a real film may choose another. The result is the mean of the stack's two boundaries.", "values": [{"property": "energy of the boundary between the two metals", "value": 0.851, "unit": "J/m²"}, {"property": "work of separation", "value": 2.425, "unit": "J/m²"}], "report": "Au is fcc, with neighbours 2.916 Å apart in its (111) plane, whose clean face costs 0.87 J/m².\nCo is fcc, with neighbours 2.485 Å apart in its (111) plane, whose clean face costs 2.41 J/m². In the joint it has 1.97 µB an atom.\nThe joint's cell sets 3 Au against 4 Co in each of five layers. To fit, their closest-packed rows are turned 30° apart, and they share a mismatch of 1.6%. The learned potential PET-OMat found and first relaxed its structure, and r²SCAN in the DFT code relaxed its atoms further if its forces asked for that. The stack's period is the potential's, and DFT's stress corrects the energy for it.\nAt 0 K the boundary costs 0.85 J/m² over the equally strained crystals. Parting it into the two unstrained, clean faces takes 2.43 J/m².", "cells": [{"cell": "periodic stack of the two metals", "dft_version": "0.2.0", "k_mesh": [13, 13, 3], "energy_eV": -300081.2204184692, "stress_GPa": [[2.7747, 0.0061, 0.0071], [0.0061, 2.7726, -0.0066], [0.0071, -0.0066, 0.614]], "total_site_moment_bohr_magnetons": 39.43, "start_made_by": "relaxation in the learned potential PET-OMat", "start_angstrom": {"symbols": ["Au", "Au", "Au", "Au", "Au", "Au", "Au", "Au", "Au", "Au", "Au", "Au", "Au", "Au", "Au", "Co", "Co", "Co", "Co", "Co", "Co", "Co", "Co", "Co", "Co", "Co", "Co", "Co", "Co", "Co", "Co", "Co", "Co", "Co", "Co"], "cell": [[5.010239, 0.0, 0.0], [2.50512, 4.338995, 0.0], [0.444884, 0.716527, 22.496231]], "positions": [[4.844374, 2.876678, -0.13795], [4.009451, 1.442127, 2.382958], [3.188931, -0.018378, 4.822968], [4.874176, 2.885823, 7.2663], [4.037266, 1.427108, 9.628873], [2.339737, 1.430346, -0.122578], [1.524521, -0.017918, 2.379371], [0.6832, -1.465171, 4.82347], [2.347114, 1.42843, 7.267428], [1.531334, -0.019345, 9.767403], [-0.165334, -0.01529, 0.017739], [-1.002492, -1.475266, 2.379138], [-1.822154, -2.911795, 4.823776], [-0.137914, -0.031472, 7.262933], [-0.97298, -1.465415, 9.782889], [5.284572, 3.600741, 12.070101], [4.035656, 2.882043, 14.053218], [2.780328, 2.149241, 16.062473], [5.288136, 3.594649, 18.101987], [4.027074, 2.869673, 20.071576], [4.036043, 1.426706, 12.159472], [2.77371, 0.698076, 14.052652], [1.531261, -0.022076, 16.08071], [4.026918, 1.430193, 18.087512], [2.78388, 0.708214, 20.071782], [2.791261, 3.597913, 12.071661], [1.529065, 2.872732, 14.040331], [0.279149, 2.150465, 16.072062], [2.781631, 3.585428, 18.089501], [1.535083, 2.86557, 20.073201], [1.528357, 1.419319, 12.07115], [0.285293, 0.697846, 14.054769], [-0.977629, -0.024176, 16.071584], [1.538588, 1.430459, 18.090067], [0.275525, 0.702146, 19.984043]]}, "relaxed_by_dft_angstrom": {"symbols": ["Au", "Au", "Au", "Au", "Au", "Au", "Au", "Au", "Au", "Au", "Au", "Au", "Au", "Au", "Au", "Co", "Co", "Co", "Co", "Co", "Co", "Co", "Co", "Co", "Co", "Co", "Co", "Co", "Co", "Co", "Co", "Co", "Co", "Co", "Co"], "cell": [[5.010239, 0.0, 0.0], [2.50512, 4.338995, 0.0], [0.444884, 0.716527, 22.496231]], "positions": [[4.845696, 2.876538, -0.106802], [4.007652, 1.443987, 2.399246], [3.188766, -0.016555, 4.823128], [4.872934, 2.888937, 7.247613], [4.033292, 1.42793, 9.59632], [2.340559, 1.429871, -0.099711], [1.527178, -0.017792, 2.398108], [0.682061, -1.463987, 4.823207], [2.342064, 1.428813, 7.248307], [1.528683, -0.01885, 9.746125], [-0.16405, -0.016909, 0.050095], [-1.003692, -1.477916, 2.398802], [-1.824644, -2.911419, 4.823287], [-0.138411, -0.032966, 7.247168], [-0.976454, -1.465517, 9.753217], [5.280764, 3.600828, 12.036958], [4.037051, 2.881555, 14.040721], [2.782379, 2.149272, 16.060047], [5.28912, 3.594398, 18.122019], [4.027228, 2.868935, 20.105319], [4.03703, 1.424459, 12.140204], [2.775046, 0.69702, 14.04081], [1.531747, -0.021724, 16.082599], [4.027453, 1.430876, 18.098087], [2.784121, 0.711044, 20.104475], [2.792018, 3.597608, 12.037327], [1.530126, 2.872145, 14.020626], [0.279141, 2.149954, 16.071214], [2.782195, 3.584988, 18.101925], [1.538482, 2.865715, 20.105688], [1.530005, 1.416504, 12.038171], [0.286673, 0.696672, 14.044559], [-0.975255, -0.022406, 16.071431], [1.539079, 1.430528, 18.101836], [0.277095, 0.703089, 20.002442]]}}], "run_times": ["r²SCAN equation of state in the DFT code, 2 runs (1 atoms): 14 to 20 s each on 16 vCPUs (Intel Xeon).", "search for the joint's structure with the learned potential PET-OMat (35 atoms): 23 s on 16 vCPUs (Intel Xeon).", "r²SCAN relaxation (35 atoms): 2,297 s on 60 vCPUs (AMD EPYC).", "r²SCAN energy of the strained crystal, 4 runs (1 atoms): 10 to 50 s each on 16 vCPUs (AMD EPYC, Intel Xeon).", "r²SCAN relaxation, 2 runs (8 atoms): 24 to 38 s each on 16 vCPUs (AMD EPYC, Intel Xeon)."]}